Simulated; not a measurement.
{"formula": "Li2TeO3", "space_group": "P-1", "property": "spin–orbit splittings at the band edges", "method": {"name": "r²SCAN with spin–orbit coupling", "program": "dft", "known_error": "In our tests on 11 semiconductors with no atom heavier than tellurium, r²SCAN's split-off energies were typically 5% under the measured ones (in Carrier and Wei, arXiv:cond-mat/0403409), while its gaps are usually too narrow, and its spin splittings have had only one test against measurement (Sakano et al., arXiv:1205.3005)."}, "notes": ["The bands, and so the gap, were made self-consistent with spin–orbit coupling, with no atom moved.", "The crystal has an inversion, which with time reversal keeps every level twofold, so no band's spins are split.", "Coordinates of k are in the reciprocal axes of the conventional cell.", "The remaining notes are on the crystal's structure and ground state.", "The gap in r²SCAN+rVV10 is typically 20 to 30% too narrow, by our tests."], "values": {"r²SCAN_gap_without_the_coupling_eV": 3.8, "r²SCAN_gap_with_the_coupling_eV": 3.79, "valence_top_at": "near k = (0.08, 0.08, 0.37)", "conduction_bottom_at": "zone-boundary point k = (0.5, 0.5, 0.5)", "valence_spin_splitting_meV": 0, "valence_spin_splitting_coefficient_α_eV_Å": 0, "conduction_spin_splitting_meV": 0, "conduction_spin_splitting_coefficient_α_eV_Å": 0}, "structure": {"cell": {"a": 4.992, "b": 5.359, "c": 6.933, "alpha": 73.67, "beta": 84.41, "gamma": 62.46}, "sites": [["Li", "2i", 0.0248, 0.3693, 0.3611], ["Li", "2i", 0.3395, 0.7371, 0.366], ["Te", "2i", 0.3198, 0.8733, 0.8273], ["O", "2i", 0.0625, 0.235, 0.6601], ["O", "2i", 0.3145, 0.1081, 0.2153], ["O", "2i", 0.361, 0.6391, 0.6603]], "relaxed_in": "r²SCAN+rVV10", "starting_structure": "a calculated one from the Alexandria database"}, "ground_state": {"method": "r²SCAN+rVV10", "program": "dft", "energy_above_hull_meV_per_atom": 0, "magnetic_order": "none"}, "notes_on_the_results": {"notes": ["Without the coupling, neither edge is a threefold level that lies clear of the other bands, so no split-off energy is given."]}, "run_times": {"this_property": ["r²SCAN single point (12 atoms, 75 k-points): 10 s on 4 vCPUs (Intel Xeon).", "r²SCAN single point (12 atoms, 280 k-points): 15 s on 16 vCPUs (Intel Xeon).", "r²SCAN single point with band energies (12 atoms, 75 k-points, bands at 236 k-points): 18 s on 16 vCPUs (Intel Xeon).", "r²SCAN single point with band energies, 2 runs (12 atoms, 75 k-points): 17 s (bands at 15 k-points) and 25 s (bands at 45 k-points) on 4 vCPUs (Intel Xeon).", "r²SCAN+SOC single point with band energies (12 atoms, 75 k-points, with a search for the band edges over many further k-points): 18 s on 16 vCPUs (Intel Xeon).", "Together these used 17 vCPU-minutes."]}}